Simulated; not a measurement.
{"formula": "Fe14O15", "space_group": "P-1", "property": "a calculation that gave no result", "of": {"calculation": "the electrons' response", "settings": {"functional": "hse06"}}, "method": {"name": "the electrons' response in HSE06, for the crystal as relaxed in r²SCAN+U (U = 2.5 eV on Fe)", "program": "dft"}, "notes": ["The remaining notes are on the crystal's structure and ground state.", "In our tests on oxides, the gap in r²SCAN with a U missed measured ones by 0.5 eV on average, and was about as often too wide as too narrow.", "r²SCAN+U can choose the wrong magnetic order, or give one to a crystal that really has none.", "With a U, an order of the d orbitals can distort a crystal far more than it really does."], "caution": "The crystal's structure or ground state is in some doubt; see the notes after the results.", "structure": {"cell": {"a": 6.807, "b": 6.823, "c": 8.019, "alpha": 114.44, "beta": 114.88, "gamma": 90.29}, "sites": [["Fe", "2i", 0.0416, 0.431, 0.6764], ["Fe", "2i", 0.1194, 0.304, 0.0007], ["Fe", "2i", 0.1605, 0.1682, 0.3208], ["Fe", "2i", 0.2441, 0.0412, 0.6729], ["Fe", "2i", 0.3023, 0.8813, 0.9974], ["Fe", "2i", 0.3706, 0.7602, 0.3264], ["Fe", "2i", 0.4302, 0.6312, 0.6736], ["O", "1a", 0, 0, 0], ["O", "2i", 0.0914, 0.8851, 0.3464], ["O", "2i", 0.112, 0.7311, 0.6503], ["O", "2i", 0.1723, 0.6104, 0.9893], ["O", "2i", 0.263, 0.4572, 0.333], ["O", "2i", 0.3322, 0.3256, 0.6382], ["O", "2i", 0.3756, 0.1692, 0.9831], ["O", "2i", 0.4564, 0.0817, 0.3306]], "relaxed_in": "r²SCAN+U (U = 2.5 eV on Fe)", "starting_structure": "a calculated one from the Materials Project"}, "ground_state": {"method": "r²SCAN+U", "program": "dft", "energy_above_hull_meV_per_atom": 29, "magnetic_order": "antiferromagnetic"}, "notes_on_the_results": {"notes": ["It was stopped before it finished.", "The remaining notes are on the crystal's structure and ground state.", "The crystal's relaxation began in space group I4/m with 29 atoms in the primitive cell, and didn't keep that symmetry.", "The lowest calculated mixture of competing phases rests on the fitted energy of Fe, with which that metal's compounds are usually off by 0.1 eV for each of its atoms, and seldom by over 0.3. Alloys and other metal-rich compounds of Fe are left out in r²SCAN+U, and one of them might lower the mixture."]}, "run_times": {"this_calculation": ["HSE06 single point, unfinished (58 atoms, 18 k-points, spin-polarised): 5.0 h on 16 vCPUs (AMD EPYC)."]}}